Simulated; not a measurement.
{"formula": "Nd3FeO6", "space_group": "Cmc2_1", "property": "magnetic ground state among collinear orders", "method": {"name": "r²SCAN+U (U = 2.5 eV on Fe)", "program": "our DFT code", "known_error": "On oxides and halides with a U in our tests, it told rightly whether a magnet has a net moment or is an antiferromagnet in 158 of 184, missed measured ordered moments by 0.3 μB on average, and gave an order to 10 of 11 that really have none. Its competing phases and elements may have used one too. Put on one zero, their energies agreed within 0.13 meV per atom in nine of ten, but about one magnetic run in fifty ended in another state."}, "notes": ["The moments are spins alone, and a site's is that within a sphere whose radius is about 0.4 of its atom's shortest bond.", "A label such as O1 counts that element's sites, in the structure's order.", "Nd is calculated as trivalent, with its 4f electrons held in the core, so their moment and levels are left out. Its PAW file is pslibrary's, regenerated with an added f projector that was set by agreement with VASP.", "In our tests on oxides, the gap in r²SCAN with a U missed measured ones by 0.5 eV on average, and was about as often too wide as too narrow."], "caution": "Some of these results are doubtful; see the notes after them.", "structure": {"cell": {"a": 9.221, "b": 11.562, "c": 5.634}, "sites": [["Nd", "4a", 0, 0.104, 0], ["Nd", "8b", 0.1926, 0.394, 0.0438], ["Fe", "4a", 0, 0.3082, 0.5759], ["O", "4a", 0, 0.2842, 0.2442], ["O", "4a", 0, 0.4586, 0.7152], ["O", "8b", 0.1544, 0.2393, 0.7469], ["O", "8b", 0.1598, 0.0132, 0.2731]], "relaxed_in": "r²SCAN+U (U = 2.5 eV on Fe)", "starting_structure": "a calculated one from the Materials Project"}, "values": {"magnetic_order_without_4f_moments": "ferromagnetic", "kind_of_order_is_decided_in_this_method": true, "net_moment_without_4f_moments_μB_per_formula_unit": 5.0, "magnetisation_without_4f_moments_T": 0.39, "site_moments_without_4f_moments_μB": {"Fe": 3.74, "O1": 0.14, "O2": 0.18, "O3": 0.18}, "list_of_orders": [{"order": "parallel spins", "energy_meV_per_magnetic_atom": 0}, {"order": "spins opposed in none of the Fe–Fe pairs at 5.25 Å, half at 5.57 Å and half at 7.39 Å", "energy_meV_per_magnetic_atom": 0.7}, {"order": "spins opposed in 1/4 of the Fe–Fe pairs at 5.25 Å, 1/4 at 5.57 Å and 1/4 at 7.39 Å", "energy_meV_per_magnetic_atom": 1.2}, {"order": "spins opposed in none of the Fe–Fe pairs at 5.25 Å, all at 5.57 Å and all at 7.39 Å", "energy_meV_per_magnetic_atom": 1.6}, {"order": "spins opposed in all of the Fe–Fe pairs at 5.25 Å, none at 5.57 Å and all at 7.39 Å", "energy_meV_per_magnetic_atom": 2.6}]}, "ground_state": {"method": "r²SCAN+U", "program": "our DFT code", "energy_above_hull_meV_per_atom": 9}, "notes_on_the_results": {"notes": ["By their coarse meshes of k-points, the list's energies can be several meV off.", "This is the lowest state found from 11 collinear starts. The list's distances and energies, per Fe, are from rougher runs with fewer k-points, on the structure relaxed from parallel spins. With the full k-points, and relaxed only where that promised a gain, the best other state lies 0.7 meV per Fe higher. The list leaves out further states, from +2.6 up."]}}